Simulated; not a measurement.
{"formula": "CaRu3O12", "space_group": "R3c", "property": "phonon spectrum", "method": {"name": "harmonic phonons by finite displacements in r²SCAN", "program": "Our DFT code for the forces and phonopy 4.13 for the interpolation, with our own scripts for the force constants and sums", "known_error": "In our tests of r²SCAN, 11 of 136 crystals with a measured structure had an imaginary mode, and in 7 crystals whose lowest mode was at 20i to 73i cm⁻¹, VASP's lay within 9 cm⁻¹ of it."}, "notes": ["Those differ slightly, which adds to the error of any difference between the runs, and can by itself fail a check.", "The electrons are smeared by 0.15 eV, which weakens any anomaly that comes from the Fermi surface.", "The zone's boundary is listed only where a wave doubles the cell.", "r²SCAN can invent an imaginary mode in a magnetic metal: in our test it gave a stable ferromagnet (hcp Co) a large one, in two programs.", "The k-points can move a metal's low modes far: in our tests a denser mesh raised one by half in one metal, and made a large imaginary one real in another.", "The spectrum is that of this magnetic state, and weak moments that the real metal lacks could hide an instability.", "A negative frequency is an imaginary one.", "Wavevectors q are in the reciprocal axes of the conventional cell.", "The remaining notes are on the crystal's structure and ground state.", "Without a U, r²SCAN can turn an insulating oxide or halide with moments into a metal.", "r²SCAN can give a metal moments that are too large, or that the real one lacks, and can choose the wrong order."], "caution": "Some of these results are doubtful; see the notes after them.", "structure": {"cell": {"a": 9.501, "c": 22.873}, "sites": [["Ca", "6a", 0, 0, 0], ["Ru", "18b", 0.0457, 0.3056, 0.3717], ["O", "18b", 0.0398, 0.2067, 0.4357], ["O", "18b", 0.1322, 0.4279, 0.7101], ["O", "18b", 0.161, 0.4873, 0.9824], ["O", "18b", 0.2073, 0.1084, 0.6907]], "relaxed_in": "r²SCAN", "starting_structure": "a calculated one from the Alexandria database"}, "values": {"has_imaginary_modes": null, "highest_frequency_cm-1": 974, "optical_frequencies_at_gamma_cm-1": [-19, -19, -8, -8, 26, 41, 41, 41, 47, 47, 51, 60, 60, 64, 64, 64, 64, 69, 73, 73, 82, 91, 91, 96, 96, 100, 101, 101, 106, 116, 124, 124, 140, 169, 169, 179, 189, 189, 191, 209, 214, 214, 244, 253, 253, 253, 257, 257, 266, 270, 270, 291, 292, 292, 303, 303, 303, 304, 304, 304, 304, 307, 307, 332, 332, 337, 337, 342, 342, 813, 813, 818, 826, 826, 864, 864, 870, 877, 877, 927, 927, 930, 933, 933, 936, 942, 948, 948, 953, 955, 955, 966, 972], "frequencies_at_zone_boundary_cm-1": {"q = (1/2, 0, 1/2)": [-26, -26, -5, -5, 22, 22, 28, 28, 39, 39, 46, 46, 51, 51, 54, 54, 61, 61, 71, 71, 75, 75, 79, 79, 84, 84, 92, 92, 98, 98, 110, 110, 121, 121, 129, 129, 172, 172, 178, 178, 182, 182, 222, 222, 236, 236, 243, 243, 256, 256, 263, 263, 270, 270, 292, 292, 299, 299, 302, 302, 304, 304, 305, 305, 307, 307, 333, 333, 336, 336, 342, 342, 813, 813, 823, 823, 851, 851, 869, 869, 871, 871, 925, 925, 930, 930, 934, 934, 943, 943, 952, 952, 960, 960, 970, 970], "q = (0, 1/2, 1)": [-21, -8, 13, 16, 21, 23, 29, 32, 36, 36, 41, 45, 46, 51, 53, 55, 60, 66, 68, 70, 72, 72, 74, 76, 88, 91, 93, 94, 95, 97, 103, 110, 112, 122, 131, 138, 166, 172, 176, 190, 195, 198, 206, 207, 213, 248, 248, 252, 258, 260, 264, 266, 266, 269, 292, 296, 298, 298, 300, 302, 304, 305, 305, 305, 306, 306, 334, 334, 337, 337, 340, 341, 810, 822, 825, 834, 838, 844, 864, 873, 874, 875, 922, 926, 928, 932, 933, 934, 942, 943, 951, 953, 957, 962, 969, 973], "q = (0, 0, 3/2)": [17, 17, 17, 17, 25, 25, 32, 32, 32, 32, 50, 50, 50, 50, 50, 50, 63, 63, 75, 75, 79, 79, 79, 79, 87, 87, 87, 87, 92, 92, 110, 110, 110, 110, 133, 133, 175, 175, 175, 175, 181, 181, 231, 231, 238, 238, 238, 238, 261, 261, 264, 264, 264, 264, 298, 298, 298, 298, 299, 299, 304, 304, 306, 306, 306, 306, 337, 337, 337, 337, 337, 337, 819, 819, 819, 819, 848, 848, 872, 872, 872, 872, 926, 926, 930, 930, 930, 930, 948, 948, 952, 952, 952, 952, 974, 974]}, "dispersion_cm-1": {"(ζ, 0, 0)": {"ζ = 0": [-19, -19, -8, -8, 0, 0, 0, 26, 41, 41, 41, 47, 47, 51, 60, 60, 64, 64, 64, 64, 69, 73, 73, 82, "…", 948, 948, 953, 955, 955, 966, 972], "ζ = 1/2*": [-26, -20, 7, 9, 21, 22, 28, 29, 36, 38, 41, 48, 50, 51, 54, "…", 953, 958, 961, 970, 970], "ζ = 3/4*": [-16, 8, 13, 16, 21, 22, 23, 27, 36, 39, 45, 47, 49, 50, 54, "…", 952, 955, 958, 971, 973], "ζ = 3/2": [-21, -8, 13, 16, 21, 23, 29, 32, 36, 36, 41, 45, 46, 51, 53, "…", 953, 957, 962, 969, 973]}, "(ζ, ζ, 0)": {"ζ = 0": [-19, -19, -8, -8, 0, 0, 0, 26, 41, 41, 41, 47, 47, 51, 60, 60, 64, 64, 64, 64, 69, 73, 73, 82, "…", 948, 948, 953, 955, 955, 966, 972], "ζ = 7/24*": [-27, -22, 6, 11, 21, 25, 26, 29, 36, 41, 44, 45, 48, 52, 54, "…", 953, 959, 961, 970, 970], "ζ = 1/3": [-27, -21, 11, 13, 23, 24, 27, 29, 38, 42, 44, 45, 48, 52, 53, "…", 953, 958, 962, 970, 971], "ζ = 1/2": [-21, -8, 13, 16, 21, 23, 29, 32, 36, 36, 41, 45, 46, 51, 53, "…", 953, 957, 962, 969, 973]}, "(0, 0, ζ)": {"ζ = 0": [-19, -19, -8, -8, 0, 0, 0, 26, 41, 41, 41, 47, 47, 51, 60, 60, 64, 64, 64, 64, 69, 73, 73, 82, "…", 948, 948, 953, 955, 955, 966, 972], "ζ = 3/4": [-10, -10, 11, 11, 17, 22, 22, 27, 38, 38, 43, 47, 47, 52, 57, 57, 61, 63, 70, 72, 72, 75, 75, "…", 949, 949, 952, 954, 954, 970, 974], "ζ = 3/2": [17, 17, 17, 17, 25, 25, 32, 32, 32, 32, 50, 50, 50, 50, 50, 50, 63, 63, 75, 75, 79, 79, 79, 79, 87, 87, 87, 87, 92, 92, 110, 110, 110, 110, 133, 133, 175, 175, 175, 175, 181, 181, 231, 231, "…", 926, 926, 930, 930, 930, 930, 948, 948, 952, 952, 952, 952, 974, 974]}}, "density_of_states": {"bin_width_cm-1": 50, "percent_of_modes": [11, 18, 6, 6, 6, 11, 15, 0, 0, 0, 0, 0, 0, 0, 0, 0, 6, 5, 8, 6], "percent_imaginary": 2.3}, "mean_frequency_cm-1": null, "zero_point_energy_meV_per_atom": null, "vibrational_entropy_J_per_K_mol_atoms": null, "isochoric_heat_capacity_J_per_K_mol_atoms": null}, "ground_state": {"method": "r²SCAN", "program": "our DFT code", "energy_above_hull_meV_per_atom": 134, "magnetic_order": "ferromagnetic"}, "notes_on_the_results": {"notes": ["The force constants are from frozen waves at 4 distinct wavevectors, on a superlattice that is at least 18 Å across. The softest waves were calculated again with more k-points. One more wave was calculated, where the interpolation was imaginary. One further wave was calculated apart, and the interpolation doesn't use it.", "It isn't settled whether any mode is imaginary. The lowest calculated mode is 27i cm⁻¹ at q = (1/3, 1/3, 0). That mode's stiffness is within the calculation's noise of zero. It has 58% of its kinetic energy on O and 39% on Ru. O moves furthest.", "The sums over the modes don't count as values, since they need every mode to be real, which is in doubt. With every imaginary mode, which is 2.3% of all, taken as a real one of the same size, the sums over the zone give a mean frequency of 351 cm⁻¹, a zero-point energy of 65.4 meV per atom, and at 298 K an entropy of 30.2 and a heat capacity of 18.9 J/(K·mol of atoms). The lowest gap in the spectrum runs from 140 to 166 cm⁻¹.", "It's calculated as a metal, without LO–TO splitting, so if the real crystal has a gap, the top of each band of modes may be too low.", "The forces are those of its calculated ferromagnetic order at 0 K.", "The dispersion's lines are in the reciprocal axes of the conventional cell, and run from Γ up to the wave that doubles the primitive cell. A point with * is interpolated, which is least sure for the lowest branches, and can make a real mode imaginary. A mode with * that lies below the lowest calculated one may be the interpolation's own error. Here the interpolation may well make the lowest modes too soft. Only the lowest and the highest modes are listed, and … stands for the rest.", "The remaining notes are on the crystal's structure and ground state.", "The ground state's Fermi level lies about 0.3 eV above a gap of about 2.4 eV, with 4 electrons between them for every 32 atoms."]}, "run_times": {"this_property": ["Our DFT code, r²SCAN single point, 260 runs (spin-polarised): from 44 s (32 atoms, 4×4×4 k-mesh) to 13 min (96 atoms, 24 k-points) on 16 vCPUs, summing to 20 h.", "Our DFT code, r²SCAN single point, 48 runs (64 atoms, 108 k-points, spin-polarised): 5.4 to 12 min each on 32 vCPUs (AMD EPYC), summing to 5.4 h.", "phonopy, phonon spectrum and thermal properties from given force constants (32 atoms): 2 s on 4 vCPUs (Intel Xeon).", "Our DFT code, r²SCAN single point, with its SCF unconverged, 16 runs (128 atoms, 49 k-points, spin-polarised): 3.5 to 4.1 h each on 32 vCPUs (AMD EPYC), summing to 61 h.", "Our DFT code, r²SCAN single point, 16 runs (128 atoms, 49 k-points, spin-polarised): 2.7 to 3.4 h each on 32 vCPUs (AMD EPYC), summing to 48 h.", "phonopy, phonon density of states from given force constants (32 atoms): 2 s on 4 vCPUs (AMD EPYC).", "phonopy, phonon dispersion from given force constants (32 atoms): 2 s on 4 vCPUs (AMD EPYC).", "Together these used 3968 vCPU-hours."]}}